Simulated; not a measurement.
{"formula": "NiSe", "space_group": "P-3m1", "property": "one free layer's structure and bands, and the energy to peel it off the crystal", "method": {"name": "r²SCAN+rVV10", "program": "dft", "known_error": "In our tests its exfoliation energies lay within the wide scatter of measurements for three crystals and 35% under the one measurement for a fourth, and of gapless layers only graphene has been compared, whose work function it put 0.3 eV too low."}, "notes": ["The layer's values leave out spin–orbit coupling.", "The shortest contact between the crystal's layers is Se–Se.", "The layer was relaxed with about 14 Å of vacuum between its images, keeping its symmetry, and wasn't tested for distortions or unstable vibrations. Its cell is converged to about 0.3% by its stress, with any steps made between relaxations in fixed cells.", "The space group and the ground state are the bulk crystal's, as are the sizes of the errors in the later notes, though their warnings about the method hold for the layer too."], "caution": "Some of these results are doubtful; see the notes after them.", "structure": {"free_layer": {"layer_group_in_its_standard_setting": "p-3m1", "cell": {"a": 3.676, "b": 3.676, "gamma": 120.0}, "columns": ["element", "x", "y", "height_Å"], "atoms": [["Ni", 0.3333, 0.6667, -0.722], ["Ni", 0.6667, 0.3333, 0.722], ["Se", 0.6667, 0.3333, -1.615], ["Se", 0.3333, 0.6667, 1.615]], "relaxed_in": "r²SCAN+rVV10"}, "bulk_crystal": {"cell": {"a": 3.722, "c": 6.147}, "sites": [["Ni", "2d", "1/3", "2/3", 0.1205], ["Se", "2d", "1/3", "2/3", 0.7444]], "relaxed_in": "r²SCAN+rVV10", "starting_structure": "a calculated one from the Alexandria database"}}, "values": {"exfoliation_energy_meV_per_Å2": 22.5, "exfoliation_energy_meV_per_atom": 68, "exfoliation_energy_from_a_better_stacking_meV_per_Å2": 29.0, "layer_band_gap_eV": 0.0, "layer_states_at_fermi_level_per_eV_per_atom": 0.7, "layer_work_function_eV": 4.89, "layer_magnetic_order": "none", "layer_thickness_between_outermost_nuclei_Å": 3.23, "layer_strain_when_freed_percent": -1.2, "layer_spacing_in_the_crystal_Å": 6.15, "shortest_contact_between_layers_Å": 3.69}, "ground_state": {"method": "r²SCAN+rVV10", "program": "dft", "energy_above_hull_meV_per_atom": 87, "magnetic_order": "none"}, "notes_on_the_results": {"notes": ["By an estimate from runs of rigid layers, the crystal would gain 6.5 meV/Å² by sliding its layers to another stacking.", "The remaining notes are on the crystal's structure and ground state.", "The crystal lies 87 meV per atom above another structure of this formula, a measured one (COD 1538817) in space group P6_3/mmc."]}, "run_times": {"this_property": ["r²SCAN+rVV10 single point, 9 runs (4 atoms): from 9 s (225 k-points, cell with vacuum) to 61 s (2,475 k-points) on 4 vCPUs (Intel Xeon), summing to 4.5 min.", "r²SCAN+rVV10 single point (4 atoms, 2,475 k-points): 33 s on 16 vCPUs (Intel Xeon).", "r²SCAN+rVV10 relaxation in a fixed cell, 3 runs (4 atoms, 225 k-points, cell with vacuum, 4 steps): 13 to 14 s each on 4 vCPUs (Intel Xeon), summing to 41 s.", "r²SCAN+rVV10 single point with band energies (4 atoms, 225 k-points, bands at 138 k-points, cell with vacuum): 22 s on 4 vCPUs (Intel Xeon).", "Together these used 31 vCPU-minutes."]}}